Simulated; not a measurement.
{"formula": "SrNb4O6", "space_group": "P4/mmm", "property": "plasma frequency and Fermi velocity", "method": {"name": "r²SCAN", "program": "The DFT code and BoltzTraP2 26.3.1", "known_error": "In our tests on 28 metals, its plasma frequencies missed the measured ones by 13% in the median and were mostly too high, most of all in the magnets Fe and FeSn, at 1.7 and 2.6 times the measured."}, "notes": ["BoltzTraP2 interpolated the bands from 507 irreducible k-points. The sums over the Fermi surface are at 300 K, without spin–orbit coupling. The plasma frequency is Drude's, unscreened. All electrons are taken to have one mean free path λ, which isn't calculated. Correlations that make electrons heavier are left out."], "caution": "The crystal's structure or ground state is in some doubt; see the notes after the results.", "structure": {"cell": {"a": 4.173, "c": 16.227}, "sites": [["Sr", "2g", 0, 0, 0.1247], ["Nb", "1c", 0.5, 0.5, 0], ["Nb", "1d", 0.5, 0.5, 0.5], ["Nb", "2h", 0.5, 0.5, 0.2486], ["Nb", "4i", 0, 0.5, 0.3685], ["O", "2e", 0, 0.5, 0.5], ["O", "2f", 0, 0.5, 0], ["O", "2g", 0, 0, 0.3738], ["O", "2h", 0.5, 0.5, 0.1191], ["O", "4i", 0, 0.5, 0.2379]], "relaxed_in": "r²SCAN", "starting_structure": "a calculated one from the Materials Project"}, "values": {"plasma_frequency_eV": 3.06, "rms_fermi_velocity_1e5_m_per_s": 4.77, "resistivity_times_mean_free_path_1e-16_ohm_m2": 26.4, "lowest_plasma_frequency_eV": 0.6, "highest_plasma_frequency_eV": 3.73, "resistivity_times_mean_free_path_along_best_axis_1e-16_ohm_m2": 17.9, "resistivity_times_mean_free_path_along_worst_axis_1e-16_ohm_m2": 508}, "ground_state": {"method": "r²SCAN", "program": "dft", "energy_above_hull_meV_per_atom": 12, "magnetic_order": "none"}, "notes_on_the_results": {"notes": ["The plasma frequency is 3.73 eV in the ab plane and 0.60 along c, with a root mean square of 3.06.", "The resistivity times λ is 17.9 × 10⁻¹⁶ Ω m² in the ab plane and 508 along c, with a harmonic mean of 26.4.", "The remaining notes are on the crystal's structure and ground state.", "Another structure of this formula, in space group P4/mmm too but with its atoms arranged differently, lies 7 meV per atom below the crystal."]}, "run_times": {"this_property": ["r²SCAN single point with band energies, 7 runs (22 atoms, 196 k-points): from 12 s (bands at 40 k-points) to 75 s (bands at 507 k-points) on 16 vCPUs, summing to 5.0 min.", "BoltzTraP2, band interpolation and Boltzmann transport, 4 runs (22 atoms, 7 bands): from 3 s (40 irreducible k-points) to 4 s (507 irreducible k-points) on 4 vCPUs (AMD EPYC), summing to 13 s.", "Together these used 81 vCPU-minutes."]}}